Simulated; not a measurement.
{"formula": "EuHfSi2O7", "space_group": "C2", "property": "band gap and magnetic moments under pressure", "method": {"name": "r²SCAN, from cells of slightly less and more volume with the shape and atoms relaxed, at 0 K", "program": "dft", "known_error": "In our tests of r²SCAN on nine mostly stiff crystals without moments, the gap's dE/d ln V was on average 1.0 eV from the measured one and its dE/dP 7 meV per GPa, though a soft crystal's error per GPa can be many times that, and those tests say nothing of a magnet's slopes."}, "notes": ["The slopes leave out spin–orbit coupling, which can change them.", "The remaining notes are on the crystal's structure and ground state.", "r²SCAN can make the volume of a compound of divalent Eu 5% too small.", "r²SCAN puts europium's filled 4f states too high, so the real gap may be much wider than r²SCAN's.", "With spin–orbit coupling a gap in r²SCAN is usually too narrow, so it needn't be nearer the real one than the gap without.", "r²SCAN can choose the wrong magnetic order, or give one to a crystal that really has none."], "caution": "Some of these results are doubtful; see the notes after them.", "structure": {"cell": {"a": 7.002, "b": 8.703, "c": 4.682, "beta": 100.27}, "sites": [["Eu", "2a", 0, 0, 0], ["Hf", "2a", 0, 0.5998, 0], ["Si", "4c", 0.2098, 0.2755, 0.4249], ["O", "2b", 0, 0.2112, 0.5], ["O", "4c", 0.1352, 0.7802, 0.2765], ["O", "4c", 0.1756, 0.4364, 0.2453], ["O", "4c", 0.2223, 0.6424, 0.78]], "relaxed_in": "r²SCAN", "starting_structure": "a calculated one from the Open Quantum Materials Database"}, "values": {"gap_slope_with_pressure_meV_per_GPa": 1.9, "gap_slope_with_log_volume_eV": -0.27, "least_direct_gap_slope_with_log_volume_eV": 0.03, "log_moment_slope_with_log_volume": 0.01, "hydrostatic_bulk_modulus_GPa": 139}, "ground_state": {"method": "r²SCAN", "program": "dft", "energy_above_hull_meV_per_atom": 17, "band_gap_eV": 0.84, "band_gap_with_spin_orbit_eV": 0.6, "magnetic_order": "ferromagnetic", "kind_of_order_is_decided_in_this_method": false}, "notes_on_the_results": {"notes": ["With 2% less and more volume (steps of 0.02 in ln V), and the shape and atoms relaxed, in the same magnetic order, the pressure changes by +2.80 and −2.78 GPa, which is a bulk modulus of 139 GPa. Each 1% of volume changes a by 0.21%, b by 0.52% and c by 0.32%, and the angles too.", "The r²SCAN gap changes by +3 meV when squeezed and by −8 meV when stretched, so dE/d ln V is −0.27 eV and dE/dP is 1.9 meV per GPa. The two sides differ, so that slope is rough.", "The least direct gap changes by −1 meV when squeezed and by +1 meV when stretched, so its dE/d ln V is 0.03 eV and its dE/dP is −0.2 meV per GPa.", "The integral of the spin density's size, which is 0.65 μB per atom, changes by −0.02% when squeezed and by +0.02% when stretched, so d ln m/d ln V is 0.01. The net moment doesn't change.", "A slope of under 1 eV in the volume is within the method's error, so even its sign is unsure.", "The remaining notes are on the crystal's structure and ground state.", "The magnetic order is undecided, since the lowest states are too close to rank with confidence.", "The gap depends on the order: in r²SCAN and on the same k-points, another state, with opposed spins and no net moment, has a gap that is 0.09 eV wider."]}, "run_times": {"this_property": ["r²SCAN relaxation in a fixed cell, 9 runs (11 atoms, 288 k-points, spin-polarised): from 34 s (2 steps) to 92 s (6 steps) on 16 vCPUs (Intel Xeon), summing to 10 min.", "r²SCAN single point with band energies, 3 runs (11 atoms, 288 k-points, spin-polarised): from 26 s (bands at 72 k-points) to 29 s (bands at 74 k-points) on 16 vCPUs (Intel Xeon), summing to 81 s.", "Together these used 3.0 vCPU-hours."]}}